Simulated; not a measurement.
{"formula": "Ba2VO4", "space_group": "P2_1/c", "property": "a calculation that gave no result", "of": {"calculation": "a core-hole calculation", "settings": {"element": "Ba", "functional": "hse06"}}, "method": {"name": "a core-hole calculation in HSE06, for the crystal as relaxed in r²SCAN+U (U = 1 eV on V)", "program": "dft"}, "notes": ["The remaining notes are on the crystal's structure and ground state.", "r²SCAN+U can choose the wrong magnetic order, or give one to a crystal that really has none.", "A U can give moments to a compound with one d electron that really has none, as it does the metal SrVO₃, and VO₂, whose ions really pair."], "caution": "The crystal's structure or ground state is in some doubt; see the notes after the results.", "structure": {"cell": {"a": 6.129, "b": 7.689, "c": 11.644, "beta": 117.86}, "sites": [["Ba", "4e", 0.0265, 0.0043, 0.3029], ["Ba", "4e", 0.3155, 0.6565, 0.5751], ["V", "4e", 0.3401, 0.2193, 0.5816], ["O", "4e", 0.1421, 0.178, 0.1353], ["O", "4e", 0.2468, 0.174, 0.9268], ["O", "4e", 0.2904, 0.5078, 0.0824], ["O", "4e", 0.3358, 0.7406, 0.3314]], "relaxed_in": "r²SCAN+U (U = 1 eV on V)", "starting_structure": "a calculated one from the Materials Project"}, "ground_state": {"method": "r²SCAN+U", "program": "dft", "energy_above_hull_meV_per_atom": 0, "magnetic_order": "ferromagnetic", "kind_of_order_is_decided_in_this_method": false}, "notes_on_the_results": {"notes": ["The electrons did not reach self-consistency.", "The remaining notes are on the crystal's structure and ground state.", "The lowest calculated mixture of competing phases rests on the fitted energy of V, with which that metal's compounds are usually off by 0.1 eV for each of its atoms, and seldom by over 0.3. Alloys and other metal-rich compounds of V are left out in r²SCAN+U, and one of them might lower the mixture.", "The magnetic order is undecided, since the lowest states are too close to rank with confidence.", "The gap depends on the order: in r²SCAN+U and on the same k-points, another state, with opposed spins and no net moment, has a gap that is 0.11 eV wider."]}, "run_times": {"this_calculation": ["HSE06 single point (28 atoms, 16 k-points, spin-polarised): 9.2 min on 16 vCPUs (AMD EPYC).", "PBEsol+U DFPT permittivity and Born charges with their ground state (28 atoms, 72 k-points, spin-polarised): 23 min on 16 vCPUs (AMD EPYC).", "pydefect, image-charge correction: 2 s on 4 vCPUs (AMD EPYC).", "HSE06 ΔSCF core-level binding energy from a ground state and a core-hole run, with its SCF unconverged (56 atoms, 8 k-points, spin-polarised): 34 min on 32 vCPUs (AMD EPYC).", "Together these used 26 vCPU-hours."]}}